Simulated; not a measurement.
{"series": "A metal's adatom takes a ligand from the terrace and desorbs (the element that it takes: F; the atoms of that element that it already has: 4; its other ligands, which are O atoms: 0; the atoms of that element on the cell's terrace: 1)", "what_changes": "the metal and its face", "about": "These values are gathered from the members' own records, and the series may have further members that aren't given here. A pair of members is compared in the methods that have both. The methods disagree on it if two put it in opposite orders, each by more than any stated margin, and it's otherwise too close to tell if one is within that margin. Signs are counted likewise. A percentage is null where the mean size is within the margin. Agreement between methods doesn't show that they're right.", "quantities": [{"quantity": "the barrier to the ligand's uptake, from the lowest earlier minimum, in eV", "methods_and_checks": [{"for": ["Ir on Ir(111)", "Mo on Mo(110)", "Nb on Nb(110)", "Pt on Pt(111)", "Re on Re(0001)", "Ru on Ru(0001)", "Ru on RuAl(110)", "Ta on Ta(110)", "W on W(110)"], "about": "Plane-wave PAW DFT on slabs in the DFT code, with no zero-point terms. A learned potential proposed the structures, r²SCAN+rVV10 converged them, and any other method is a single point on those. This sort of step hasn't been checked against measurements. In a related check of 14 measured bonds of H, O, Cl and I atoms to metals, r²SCAN+rVV10 overbound by a mean 12% (28% in the four with a halogen), where RPBE erred by 5%. RPBE has no dispersion term, so can put a state that dispersion binds, as it does a large adsorbed molecule, far too high. The methods' agreement is therefore also counted without it. Each member's path starts from just one arrangement. So a difference of several tenths of an eV, or as much as a barrier itself, may only reflect the side from which the ligand comes, or a missed path."}, {"for": ["Ru on Ru(10-10)"], "about": "Plane-wave PAW DFT on slabs in the DFT code, with no zero-point terms. A learned potential proposed the structures, r²SCAN+rVV10 converged them, and any other method is a single point on those. This sort of step hasn't been checked against measurements. In a related check of 14 measured bonds of H, O, Cl and I atoms to metals, r²SCAN+rVV10 overbound by a mean 12% (28% in the four with a halogen), where RPBE erred by 5%. The methods' agreement is therefore also counted without them. Each member's path starts from just one arrangement. So a difference of several tenths of an eV, or as much as a barrier itself, may only reflect the side from which the ligand comes, or a missed path."}], "members": [{"member": "Ir on Ir(111)", "note": "Another ligand's bond also changes on the way, so the path isn't that of this uptake alone. It counts from a form of the surface 0.11 eV below the prepared one."}, {"member": "Mo on Mo(110)", "note": "Its own record lists a doubt.", "r²SCAN+rVV10": 0.88, "rev-vdW-DF2": 0.73, "RPBE": 0.69}, {"member": "Nb on Nb(110)", "note": "The barrier counts from before a move of 5.2 Å to the path's start, whose own saddle wasn't located. ", "r²SCAN+rVV10": 0.72, "rev-vdW-DF2": 0.73, "RPBE": 0.88}, {"member": "Pt on Pt(111)", "note": "Its own record lists a doubt. It counts from a form of the surface 0.24 eV below the prepared one. The barrier counts from before a move of 1.3 Å to the path's start, whose own saddle wasn't located. ", "r²SCAN+rVV10": 1.09, "rev-vdW-DF2": 0.94, "RPBE": 0.94}, {"member": "Re on Re(0001)", "note": "Its own record lists a doubt. It counts from a form of the surface 0.12 eV below the prepared one. The barrier counts from before a move of 3.1 Å to the path's start, whose own saddle wasn't located. Its path ends 0.37 eV above the lowest adsorbed product found. ", "r²SCAN+rVV10": 0.87, "rev-vdW-DF2": 0.79, "RPBE": 0.88}, {"member": "Ru on Ru(0001)", "note": "Another ligand's bond also changes on the way, so the path isn't that of this uptake alone."}, {"member": "Ru on Ru(10-10)", "note": "Another ligand's bond also changes on the way, so the path isn't that of this uptake alone. It counts from a form of the surface 0.37 eV below the prepared one."}, {"member": "Ru on RuAl(110)", "note": "No path was found. It counts from a form of the surface 0.14 eV below the prepared one."}, {"member": "Ta on Ta(110)", "note": "Another ligand's bond also changes on the way, so the path isn't that of this uptake alone."}, {"member": "W on W(110)", "note": "Its own record lists a doubt. The barrier counts from before a move of 1.1 Å to the path's start, whose own saddle wasn't located. ", "r²SCAN+rVV10": 0.81, "rev-vdW-DF2": 0.78, "RPBE": 0.88}], "agreement": {"margin": 0.03, "all methods but RPBE": {"on_each_member's_sign": {"agree": 5, "disagree": 0}, "on_each_pair's_order": {"agree": 6, "disagree": 1, "too_close_to_tell": 3}}, "all methods": {"on_each_member's_sign": {"agree": 5, "disagree": 0}, "on_each_pair's_order": {"agree": 4, "disagree": 2, "too_close_to_tell": 4}}, "rev-vdW-DF2 against r²SCAN+rVV10": {"on_each_member's_sign": {"agree": 5, "disagree": 0}, "on_each_pair's_order": {"agree": 6, "disagree": 1, "too_close_to_tell": 3}, "mean_difference": -0.08, "mean_absolute_difference_as_percent_of_the_mean_size": 9.6, "mean_absolute_difference_in_changes_between_members_as_percent_of_their_mean_size": 54.3}, "RPBE against r²SCAN+rVV10": {"on_each_member's_sign": {"agree": 5, "disagree": 0}, "on_each_pair's_order": {"agree": 4, "disagree": 2, "too_close_to_tell": 4}, "mean_difference": -0.02, "mean_absolute_difference_as_percent_of_the_mean_size": 13.3, "mean_absolute_difference_in_changes_between_members_as_percent_of_their_mean_size": 113.6}}}, {"quantity": "the reaction energy of the ligand's uptake, to the lowest adsorbed product found, in eV", "methods_and_checks": [{"for": ["Ir on Ir(111)", "Mo on Mo(110)", "Nb on Nb(110)", "Pt on Pt(111)", "Re on Re(0001)", "Ru on Ru(0001)", "Ru on RuAl(110)", "Ta on Ta(110)", "W on W(110)"], "about": "Plane-wave PAW DFT on slabs in the DFT code, with no zero-point terms. A learned potential proposed the structures, r²SCAN+rVV10 converged them, and any other method is a single point on those. This sort of step hasn't been checked against measurements. In a related check of 14 measured bonds of H, O, Cl and I atoms to metals, r²SCAN+rVV10 overbound by a mean 12% (28% in the four with a halogen), where RPBE erred by 5%. RPBE has no dispersion term, so can put a state that dispersion binds, as it does a large adsorbed molecule, far too high. The methods' agreement is therefore also counted without it."}, {"for": ["Ru on Ru(10-10)"], "about": "Plane-wave PAW DFT on slabs in the DFT code, with no zero-point terms. A learned potential proposed the structures, r²SCAN+rVV10 converged them, and any other method is a single point on those. This sort of step hasn't been checked against measurements. In a related check of 14 measured bonds of H, O, Cl and I atoms to metals, r²SCAN+rVV10 overbound by a mean 12% (28% in the four with a halogen), where RPBE erred by 5%. The methods' agreement is therefore also counted without them."}], "members": [{"member": "Ir on Ir(111)", "note": "Its own record lists a doubt. It counts from a form of the surface 0.11 eV below the prepared one.", "r²SCAN+rVV10": 0.23, "rev-vdW-DF2": 0.26, "RPBE": 0.42}, {"member": "Mo on Mo(110)", "note": "Its own record lists a doubt.", "r²SCAN+rVV10": 0.77, "rev-vdW-DF2": 0.73, "RPBE": 0.52}, {"member": "Nb on Nb(110)", "r²SCAN+rVV10": 0.71, "rev-vdW-DF2": 0.73, "RPBE": 0.9}, {"member": "Pt on Pt(111)", "note": "Its own record lists a doubt. It counts from a form of the surface 0.24 eV below the prepared one.", "r²SCAN+rVV10": 0.48, "rev-vdW-DF2": 0.42, "RPBE": 0.35}, {"member": "Re on Re(0001)", "note": "Its own record lists a doubt. It counts from a form of the surface 0.12 eV below the prepared one.", "r²SCAN+rVV10": 0.34, "rev-vdW-DF2": 0.33, "RPBE": 0.44}, {"member": "Ru on Ru(0001)", "note": "Its own record lists a doubt.", "r²SCAN+rVV10": 0.44, "rev-vdW-DF2": 0.4, "RPBE": 0.27}, {"member": "Ru on Ru(10-10)", "note": "Its own record lists a doubt. It counts from a form of the surface 0.37 eV below the prepared one.", "r²SCAN+rVV10": 0.79, "rev-vdW-DF2": 0.76, "RPBE": 0.68}, {"member": "Ru on RuAl(110)", "note": "Its own record lists a doubt. It counts from a form of the surface 0.14 eV below the prepared one.", "r²SCAN+rVV10": 1.29, "rev-vdW-DF2": 1.22, "RPBE": 1.08}, {"member": "Ta on Ta(110)", "note": "Its own record lists a doubt.", "r²SCAN+rVV10": 1.15, "rev-vdW-DF2": 1.17, "RPBE": 1.49}, {"member": "W on W(110)", "note": "Its own record lists a doubt.", "r²SCAN+rVV10": 0.6, "rev-vdW-DF2": 0.57, "RPBE": 0.56}], "agreement": {"margin": 0.03, "all methods but RPBE": {"on_each_member's_sign": {"agree": 10, "disagree": 0}, "on_each_pair's_order": {"agree": 41, "disagree": 0, "too_close_to_tell": 4}}, "all methods": {"on_each_member's_sign": {"agree": 10, "disagree": 0}, "on_each_pair's_order": {"agree": 34, "disagree": 8, "too_close_to_tell": 3}}, "rev-vdW-DF2 against r²SCAN+rVV10": {"on_each_member's_sign": {"agree": 10, "disagree": 0}, "on_each_pair's_order": {"agree": 41, "disagree": 0, "too_close_to_tell": 4}, "mean_difference": -0.021, "mean_absolute_difference_as_percent_of_the_mean_size": 5.1, "mean_absolute_difference_in_changes_between_members_as_percent_of_their_mean_size": 10.3}, "RPBE against r²SCAN+rVV10": {"on_each_member's_sign": {"agree": 10, "disagree": 0}, "on_each_pair's_order": {"agree": 35, "disagree": 8, "too_close_to_tell": 2}, "mean_difference": -0.009, "mean_absolute_difference_as_percent_of_the_mean_size": 25.4, "mean_absolute_difference_in_changes_between_members_as_percent_of_their_mean_size": 59.5}}}, {"quantity": "the desorption energy of the lowest adsorbed product found, in eV", "methods_and_checks": [{"for": ["Ir on Ir(111)", "Mo on Mo(110)", "Nb on Nb(110)", "Pt on Pt(111)", "Re on Re(0001)", "Ru on Ru(0001)", "Ru on RuAl(110)", "Ta on Ta(110)", "W on W(110)"], "about": "Plane-wave PAW DFT on slabs in the DFT code, with no zero-point terms. A learned potential proposed the structures, r²SCAN+rVV10 converged them, and any other method is a single point on those. This sort of step hasn't been checked against measurements. In a related check of 14 measured bonds of H, O, Cl and I atoms to metals, r²SCAN+rVV10 overbound by a mean 12% (28% in the four with a halogen), where RPBE erred by 5%. RPBE has no dispersion term, so can put a state that dispersion binds, as it does a large adsorbed molecule, far too high. The methods' agreement is therefore also counted without it."}, {"for": ["Ru on Ru(10-10)"], "about": "Plane-wave PAW DFT on slabs in the DFT code, with no zero-point terms. A learned potential proposed the structures, r²SCAN+rVV10 converged them, and any other method is a single point on those. This sort of step hasn't been checked against measurements. In a related check of 14 measured bonds of H, O, Cl and I atoms to metals, r²SCAN+rVV10 overbound by a mean 12% (28% in the four with a halogen), where RPBE erred by 5%. The methods' agreement is therefore also counted without them."}], "members": [{"member": "Ir on Ir(111)", "note": "Its own record lists a doubt.", "r²SCAN+rVV10": 4.09, "rev-vdW-DF2": 3.45, "RPBE": 1.91}, {"member": "Mo on Mo(110)", "note": "Its own record lists a doubt.", "r²SCAN+rVV10": 4.52, "rev-vdW-DF2": 3.99, "RPBE": 2.61}, {"member": "Nb on Nb(110)", "r²SCAN+rVV10": 3.4, "rev-vdW-DF2": 2.65}, {"member": "Pt on Pt(111)", "note": "Its own record lists a doubt.", "r²SCAN+rVV10": 4.09, "rev-vdW-DF2": 3.43, "RPBE": 2.06}, {"member": "Re on Re(0001)", "note": "Its own record lists a doubt.", "r²SCAN+rVV10": 4.01, "rev-vdW-DF2": 3.48, "RPBE": 1.92}, {"member": "Ru on Ru(0001)", "note": "Its own record lists a doubt.", "r²SCAN+rVV10": 4.84, "rev-vdW-DF2": 4.36, "RPBE": 2.71}, {"member": "Ru on Ru(10-10)", "note": "Its own record lists a doubt.", "r²SCAN+rVV10": 6.0, "rev-vdW-DF2": 5.71, "RPBE": 4.11}, {"member": "Ru on RuAl(110)", "note": "Its own record lists a doubt.", "r²SCAN+rVV10": 5.48, "rev-vdW-DF2": 5.26, "RPBE": 3.64}, {"member": "Ta on Ta(110)", "note": "Its own record lists a doubt.", "r²SCAN+rVV10": 2.49, "rev-vdW-DF2": 1.68, "RPBE": 0.06}, {"member": "W on W(110)", "note": "Its own record lists a doubt.", "r²SCAN+rVV10": 4.32, "rev-vdW-DF2": 3.84, "RPBE": 2.35}]}, {"quantity": "the reaction energy, to the product in the gas, in eV", "methods_and_checks": [{"for": ["Ir on Ir(111)", "Mo on Mo(110)", "Nb on Nb(110)", "Pt on Pt(111)", "Re on Re(0001)", "Ru on Ru(0001)", "Ru on RuAl(110)", "Ta on Ta(110)", "W on W(110)"], "about": "Plane-wave PAW DFT on slabs in the DFT code, with no zero-point terms. A learned potential proposed the structures, r²SCAN+rVV10 converged them, and any other method is a single point on those. This sort of step hasn't been checked against measurements. In a related check of 14 measured bonds of H, O, Cl and I atoms to metals, r²SCAN+rVV10 overbound by a mean 12% (28% in the four with a halogen), where RPBE erred by 5%. RPBE has no dispersion term, so can put a state that dispersion binds, as it does a large adsorbed molecule, far too high. The methods' agreement is therefore also counted without it."}, {"for": ["Ru on Ru(10-10)"], "about": "Plane-wave PAW DFT on slabs in the DFT code, with no zero-point terms. A learned potential proposed the structures, r²SCAN+rVV10 converged them, and any other method is a single point on those. This sort of step hasn't been checked against measurements. In a related check of 14 measured bonds of H, O, Cl and I atoms to metals, r²SCAN+rVV10 overbound by a mean 12% (28% in the four with a halogen), where RPBE erred by 5%. The methods' agreement is therefore also counted without them."}], "members": [{"member": "Ir on Ir(111)", "note": "Its own record lists a doubt. It counts from a form of the surface 0.11 eV below the prepared one.", "r²SCAN+rVV10": 4.31, "rev-vdW-DF2": 3.71, "RPBE": 2.33}, {"member": "Mo on Mo(110)", "note": "Its own record lists a doubt.", "r²SCAN+rVV10": 5.29, "rev-vdW-DF2": 4.72, "RPBE": 3.13}, {"member": "Nb on Nb(110)", "r²SCAN+rVV10": 4.11, "rev-vdW-DF2": 3.38, "RPBE": 1.96}, {"member": "Pt on Pt(111)", "note": "Its own record lists a doubt. It counts from a form of the surface 0.24 eV below the prepared one.", "r²SCAN+rVV10": 4.57, "rev-vdW-DF2": 3.85, "RPBE": 2.41}, {"member": "Re on Re(0001)", "note": "Its own record lists a doubt. It counts from a form of the surface 0.12 eV below the prepared one.", "r²SCAN+rVV10": 4.36, "rev-vdW-DF2": 3.82, "RPBE": 2.36}, {"member": "Ru on Ru(0001)", "note": "Its own record lists a doubt.", "r²SCAN+rVV10": 5.28, "rev-vdW-DF2": 4.75, "RPBE": 2.98}, {"member": "Ru on Ru(10-10)", "note": "Its own record lists a doubt. It counts from a form of the surface 0.37 eV below the prepared one.", "r²SCAN+rVV10": 6.8, "rev-vdW-DF2": 6.46, "RPBE": 4.79}, {"member": "Ru on RuAl(110)", "note": "Its own record lists a doubt. It counts from a form of the surface 0.14 eV below the prepared one.", "r²SCAN+rVV10": 6.77, "rev-vdW-DF2": 6.48, "RPBE": 4.73}, {"member": "Ta on Ta(110)", "note": "Its own record lists a doubt.", "r²SCAN+rVV10": 3.65, "rev-vdW-DF2": 2.85, "RPBE": 1.55}, {"member": "W on W(110)", "note": "Its own record lists a doubt.", "r²SCAN+rVV10": 4.92, "rev-vdW-DF2": 4.4, "RPBE": 2.91}], "agreement": {"margin": 0.03, "all methods but RPBE": {"on_each_member's_sign": {"agree": 10, "disagree": 0}, "on_each_pair's_order": {"agree": 42, "disagree": 0, "too_close_to_tell": 3}}, "all methods": {"on_each_member's_sign": {"agree": 10, "disagree": 0}, "on_each_pair's_order": {"agree": 41, "disagree": 0, "too_close_to_tell": 4}}, "rev-vdW-DF2 against r²SCAN+rVV10": {"on_each_member's_sign": {"agree": 10, "disagree": 0}, "on_each_pair's_order": {"agree": 42, "disagree": 0, "too_close_to_tell": 3}, "mean_difference": -0.564, "mean_absolute_difference_as_percent_of_the_mean_size": 11.3, "mean_absolute_difference_in_changes_between_members_as_percent_of_their_mean_size": 15.6}, "RPBE against r²SCAN+rVV10": {"on_each_member's_sign": {"agree": 10, "disagree": 0}, "on_each_pair's_order": {"agree": 42, "disagree": 0, "too_close_to_tell": 3}, "mean_difference": -2.09, "mean_absolute_difference_as_percent_of_the_mean_size": 41.8, "mean_absolute_difference_in_changes_between_members_as_percent_of_their_mean_size": 9.5}}}]}